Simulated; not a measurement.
{"formula": "Al4SiC4", "space_group": "P6_3mc", "property": "point defect", "of": {"defect": "Al on Si's site"}, "method": {"name": "DD-RSH-CAM supercell at one k-point, with the atoms held where r²SCAN left them after a search in PBEsol, and corrected for its size", "program": "VASP 6.6.1, with our DFT code for the band gap and the permittivities, and pydefect 0.10.1 for the correction", "known_error": "This sort of defect wasn't checked systematically, but donors' levels deeper than 0.1 eV were 0.4 eV from measured ones on average, and anion vacancies' 0.2 eV."}, "notes": ["Charges from +1 to −1 were calculated, in a supercell of 126 atoms whose images lie 8.7 Å apart. There, at one mean-value k-point, away from Γ, VASP relaxed eight defect structures with PBEsol, and then, with r²SCAN, the best at each charge that the defect held. A relaxation stops, often at its first step in the second functional, once it is predicted to gain under 4 meV more in the first or 8 meV in the second, and that gain is counted. One that runs out of steps may have up to 50 meV left. The size correction (after Kumagai and Oba) uses a static permittivity of 13.6 to 16.2 by axis.", "The exact exchange is cut off at 7.0 Å, the radius of a sphere of the supercell's volume, but the nearest images lie only 8.7 Å apart. A bond's or an ion's electrons spread over an Å or two, so they partly exchange with their own copies, which lowers the valence band, and can put a level in DD-RSH-CAM too high in the gap by perhaps 0.2 eV.", "The remaining notes are on the crystal's structure and ground state.", "The gap in r²SCAN is typically 20 to 30% too narrow, by our tests."], "caution": "Some of these results are doubtful; see the notes after them.", "values": {"stable_charges": null, "transition_levels": null}, "structure": {"cell": {"a": 3.276, "c": 21.689}, "sites": [["Al", "2a", 0, 0, 0], ["Al", "2b", "1/3", "2/3", 0.0849], ["Al", "2b", "1/3", "2/3", 0.3035], ["Al", "2b", "1/3", "2/3", 0.8956], ["Si", "2a", 0, 0, 0.1858], ["C", "2a", 0, 0, 0.1], ["C", "2a", 0, 0, 0.3488], ["C", "2b", "1/3", "2/3", 0.2132], ["C", "2b", "1/3", "2/3", 0.9836]], "relaxed_in": "r²SCAN", "starting_structure": "a measured one from the Crystallography Open Database"}, "ground_state": {"method": "r²SCAN", "program": "our DFT code", "energy_above_hull_meV_per_atom": 51, "magnetic_order": "none"}, "notes_on_the_results": {"notes": ["VASP then ran DD-RSH-CAM on three of the defect's structures and on the perfect cell, with the atoms held. Those are the states that were stable in r²SCAN or might become so, and the hybrid hasn't tested any other charge. The valence-band top is the perfect cell's highest level, moved by r²SCAN's step from its k-point to the true top, and the gap of 2.1 eV is DD-RSH-CAM's by our DFT code. DD-RSH-CAM's share of exact exchange falls from 100% at short range to 14% at long range, which is the inverse of the crystal's electronic permittivity, and is half way between at 0.4 Å.", "Its levels in DD-RSH-CAM aren't settled, since at a charge of 0 a carrier has a wide orbital, which in so small a cell gains up to 0.2 eV too much by exchange with itself.", "Counting from the valence-band top, the study from r²SCAN's energies, in HSE06's gap of 1.9 eV, has (0/−1) at 0.10 eV. That puts (0/−1) 1.84 eV below HSE06's conduction-band bottom.", "These further numbers aren't settled. By DD-RSH-CAM's own states, at +1, 0 and −1, (0/−1) lies 0.59 eV above the valence-band top. The energy of so spread a hole depends on the cell. At its one k-point, the perfect crystal's highest filled level lies 0.08 eV below the valence-band top, and the hole gains up to 0.22 eV by exchange with itself.", "The remaining notes are on the crystal's structure and ground state.", "Learned potentials relaxed some other structures of this formula and put them higher, and DFT didn't calculate them, so one may still be lower."]}, "run_times": {"this_property": ["Our DFT code, r²SCAN DFPT permittivity and Born charges with their ground state (18 atoms, 128 k-points, further k-points of its own for the field's response): 15 s on 16 vCPUs (AMD EPYC).", "Our DFT code, RPA@r²SCAN dielectric matrix at one q-point with its ground state (18 atoms, 9 k-points, 841 empty bands, 150 eV screening cutoff): 30 s on 16 vCPUs (AMD EPYC).", "Our DFT code, DD-RSH-CAM single point (18 atoms, 128 k-points): 41 s on 16 vCPUs (AMD EPYC).", "Our DFT code, r²SCAN single point (18 atoms, 98 k-points): 9 s on 4 vCPUs (Intel Xeon).", "Our DFT code, HSE06 single point (18 atoms, 128 k-points): 42 s on 16 vCPUs (AMD EPYC).", "Our DFT code, r²SCAN single point with band energies (18 atoms, 162 k-points, bands at 4 k-points): 12 s on 4 vCPUs (AMD EPYC).", "Our DFT code, r²SCAN DFPT Γ-point phonons, permittivity and Born charges with their ground state (18 atoms, 128 k-points, further k-points of its own for the field's response): 30 s on 16 vCPUs (AMD EPYC).", "pydefect, finite-size charge corrections, 12 runs: 2 to 4 s each on 4 vCPUs (AMD EPYC), summing to 43 s.", "Its runs, timed or not, include those on the perfect crystal, and the semilocal search for the defect's structures."]}}